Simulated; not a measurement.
{"formula": "TiTa2Au", "space_group": "P4mm", "property": "orbital make-up of the electronic states", "method": {"name": "r²SCAN, with Löwdin's projections of the states", "program": "our DFT code", "known_error": "In our tests on 61 crystals, our DFT code and VASP agreed within 0.05 eV on a centre and 1 point on a share nine times in ten, but another choice of orbitals often changes a share by 10 to 60% of itself, and typically moves a centre by 0.1 eV, or by 0.3 for an early metal's d and 0.7 for a metal's p."}, "notes": ["Our DFT code projects the states on free atoms' orbitals, made orthogonal by Löwdin's method, and our own script averages over energy, so counts and shares are approximate.", "A shell's centre is the mean energy of the middle 80% of its filled states, over all its element's atoms, and its marks are the means around their 10% and 90% points. Its count includes its share of the bonds, so a formally empty shell has one too.", "Energies are from the Fermi level, and states are counted down to −12 eV, or −17 for Ti 3d and Ta 5d. A shell may have gaps between its marks, so its centre is a mean and needn't be a level. Weight in a distant band can pull a mark far out, and the centre too.", "Densities of states are of both spins, and are converged to about 5%, except beside narrow peaks and in dips. Those at the Fermi level are averaged over about 0.1 eV, so beside a steep edge they take in its tail.", "The rest of the states lies in shells that aren't named, such as most elements' outer s, or in no orbital, as between the atoms. Most metals' empty p shells aren't projected on, so their neighbours' counts and shares take in part of that weight.", "These states are calculated without spin–orbit coupling, which would split Au 5d and Ta 5d."], "structure": {"cell": {"a": 3.326, "c": 6.294}, "sites": [["Ti", "1a", 0, 0, 0], ["Ta", "1a", 0, 0, 0.4833], ["Ta", "1b", 0.5, 0.5, 0.2439], ["Au", "1b", 0.5, 0.5, 0.7518]], "relaxed_in": "r²SCAN", "starting_structure": "a calculated one from the Alexandria database"}, "values": {"filled_shells": {"Ti 3d": {"electrons_per_atom": 2.9, "centre_eV": -1.46, "lower_mark_eV": -4.7, "upper_mark_eV": -0.3}, "Ta 5d": {"electrons_per_atom": 4.1, "centre_eV": -1.93, "lower_mark_eV": -4.9, "upper_mark_eV": -0.4}, "Au 5d": {"electrons_per_atom": 9.5, "centre_eV": -5.49, "lower_mark_eV": -6.3, "upper_mark_eV": -3.7}}, "states_at_the_fermi_level_per_eV_per_atom": 0.91, "mean_states_per_eV_per_atom_in_ranges_from_the_fermi_level": {"−1.5 to 0 eV": 1.03, "−0.3 to 0 eV": 0.87, "0 to 0.3 eV": 0.9, "0 to 1.5 eV": 0.79}, "shares_at_the_fermi_level_percent": {"Ta 5d": 46, "Ti 3d": 30, "Au 5d": 5, "the rest": 19}, "states_at_the_fermi_level_per_eV_per_atom_of_its_element": {"Ti 3d": 1.08, "Ta 5d": 0.83, "Au 5d": 0.19}}, "ground_state": {"method": "r²SCAN", "program": "our DFT code", "energy_above_hull_meV_per_atom": 100, "magnetic_order": "none"}, "notes_on_the_results": {"notes": ["Within 1.5 eV of the Fermi level the density of states, per eV and atom and averaged over about 0.1 eV, is highest (1.35) at −0.95 eV. It stays above half of that from −1.38 to +0.72 eV. Within 1.5 eV of the Fermi level it is lowest (0.35) at +0.90 eV."]}, "run_times": {"this_property": ["Our DFT code, r²SCAN single point with density of states (4 atoms, 726 k-points, 4,400-point k-mesh for the density of states): 60 s on 4 vCPUs (Intel Xeon)."]}}